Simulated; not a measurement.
{"formula": "Ti4Sb2P", "space_group": "Pbam", "property": "Mössbauer parameters", "of": {"nucleus": "121Sb"}, "method": {"name": "r²SCAN", "program": "dft", "known_error": "In our tests its isomer shifts missed 16 measured ones by 0.5 mm/s on average, and its quadrupole couplings missed 83 measured ones of various elements, three of them Sb's, by 10% in the median."}, "notes": ["The parameters are for atoms at rest. Velocities are for the γ ray of 37.13 keV. The coupling is eQVzz, for the ground level's tabulated quadrupole moment Q of −543 mb (Stone, IAEA, INDC(NDS)-0833, 2021).", "The isomer shift is against InSb, from the density at the nucleus by a straight line that is fitted to the measured shifts of 16 sites. In our tests that line put InSb itself at +0.47 mm/s, and not at zero. How well it ranks similar crystals hasn't been tested.", "Spin–orbit coupling is left out, which can move the gradients at and beside Sb. In our tests it moved some heavy elements' by next to nothing, and Bi's in Bi₂Se₃ by over half.", "Where the asymmetry is near 1, the signs and Vzz's axis say little."], "values": {"sites": {"Sb": {"isomer_shift_mm_per_s": 1.47, "quadrupole_coupling_mm_per_s": -3.79, "Vzz_1e21_V_per_m2": 8.64, "asymmetry": 0.91, "Vzz_axis": "towards a neighbouring Ti"}}}, "structure": {"cell": {"a": 7.123, "b": 10.294, "c": 3.638}, "sites": [["Ti", "4g", 0.1958, 0.0751, 0], ["Ti", "4h", 0.1373, 0.7922, 0.5], ["Sb", "4g", 0.0765, 0.3455, 0], ["P", "2b", 0, 0, 0.5]], "relaxed_in": "r²SCAN", "starting_structure": "a calculated one from the Alexandria database"}, "ground_state": {"method": "r²SCAN", "program": "dft", "energy_above_hull_meV_per_atom": 99, "magnetic_order": "none"}, "notes_on_the_results": {"notes": ["By Löwdin's projections, Sb's valence shell holds 1.57 s and 3.81 p electrons, of which the p orbital along the axis of Vzz holds 1.23 electrons, and the two across it 1.29 each on average. These counts move charge from anions to cations, so they compare only between sites with like neighbours, and to about 0.03 electron. In our tests an imbalance of under 0.2 electron followed the gradient poorly. In a few test crystals an s electron was worth about −19 mm/s of shift, and a p electron +1."]}, "run_times": {"this_property": ["r²SCAN single point with electric field gradients, 2 runs (14 atoms): 19 s (336 k-points) and 38 s (700 k-points) on 16 vCPUs (Intel Xeon).", "r²SCAN single point (14 atoms, 336 k-points): 22 s on 16 vCPUs (Intel Xeon).", "Together these used 21 vCPU-minutes."]}}